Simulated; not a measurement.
{"formula": "BaRhBiSb", "space_group": "P4/nmm", "property": "orbital make-up of the electronic states", "method": {"name": "r²SCAN+rVV10, with Löwdin's projections of the states", "program": "our DFT code", "known_error": "In our tests on 61 crystals, our DFT code and VASP agreed within 0.05 eV on a centre and 1 point on a share nine times in ten, but another choice of orbitals often changes a share by 10 to 60% of itself, and typically moves a centre by 0.1 eV, or by 0.3 for an early metal's d and 0.7 for a metal's p."}, "notes": ["Our DFT code projects the states on free atoms' orbitals, made orthogonal by Löwdin's method, and our own script averages over energy, so counts and shares are approximate.", "A shell's centre is the mean energy of the middle 80% of its filled states, over all its element's atoms, and its marks are the means around their 10% and 90% points. Its count includes its share of the bonds, so a formally empty shell has one too.", "Energies are from the Fermi level, and states are counted down to −12 eV, or −17 for Ba 5p, Bi 6s, Bi 6p, Sb 5s and Sb 5p. A shell may have gaps between its marks, so its centre is a mean and needn't be a level. Weight in a distant band can pull a mark far out, and the centre too.", "Densities of states are of both spins, and are converged to about 5%, except beside narrow peaks and in dips. Those at the Fermi level are averaged over about 0.1 eV, so beside a steep edge they take in its tail.", "The rest of the states lies in shells that aren't named, such as most elements' outer s, or in no orbital, as between the atoms. Most metals' empty p shells aren't projected on, so their neighbours' counts and shares take in part of that weight.", "The empty d shell of Ba is projected on for the shares, and not for the counts.", "The d shell of Ba is wide enough to take in part of the neighbours' states, so its weight at the Fermi level can be too high.", "These states are calculated without spin–orbit coupling, which would split Ba 5p, Bi 6p and Sb 5p."], "caution": "The crystal's structure or ground state is in some doubt; see the notes after the results.", "values": {"filled_shells": {"Ba 5p": {"electrons_per_atom": 6.0, "centre_eV": -13.74, "lower_mark_eV": -13.9, "upper_mark_eV": -13.1}, "Rh 4d": {"electrons_per_atom": 8.5, "centre_eV": -2.73, "lower_mark_eV": -4.4, "upper_mark_eV": -1.2}, "Bi 6s": {"electrons_per_atom": 1.8, "centre_eV": -10.5, "lower_mark_eV": -12.3, "upper_mark_eV": -7.1}, "Bi 6p": {"electrons_per_atom": 3.7, "centre_eV": -2.02, "lower_mark_eV": -5.9, "upper_mark_eV": -0.5}, "Sb 5s": {"electrons_per_atom": 1.7, "centre_eV": -9.99, "lower_mark_eV": -10.7, "upper_mark_eV": -6.2}, "Sb 5p": {"electrons_per_atom": 3.7, "centre_eV": -3.41, "lower_mark_eV": -4.9, "upper_mark_eV": -0.9}}, "states_at_the_fermi_level_per_eV_per_atom": 0.71, "mean_states_per_eV_per_atom_in_ranges_from_the_fermi_level": {"−1.5 to 0 eV": 0.59, "−0.3 to 0 eV": 0.54, "0 to 0.3 eV": 0.73, "0 to 1.5 eV": 0.55}, "shares_at_the_fermi_level_percent": {"Rh 4d": 37, "Ba 5d": 22, "Sb 5p": 20, "Bi 6p": 15, "Bi 6s": 1, "the rest": 5}, "states_at_the_fermi_level_per_eV_per_atom_of_its_element": {"Ba 5d": 0.62, "Rh 4d": 1.05, "Bi 6s": 0.018, "Bi 6p": 0.44, "Sb 5s": 0.009, "Sb 5p": 0.57}}, "structure": {"origin_choice": 2, "cell": {"a": 4.519, "c": 11.642}, "sites": [["Ba", "2c", 0.25, 0.25, 0.2527], ["Rh", "2a", 0.75, 0.25, 0], ["Bi", "2b", 0.75, 0.25, 0.5], ["Sb", "2c", 0.25, 0.25, 0.8866]], "relaxed_in": "r²SCAN+rVV10", "starting_structure": "a calculated one from the Alexandria database"}, "ground_state": {"method": "r²SCAN+rVV10", "program": "our DFT code", "energy_above_hull_meV_per_atom": 58, "magnetic_order": "ferromagnetic", "kind_of_order_is_decided_in_this_method": false}, "notes_on_the_results": {"notes": ["Within 1.5 eV of the Fermi level the density of states, per eV and atom and averaged over about 0.1 eV, is highest (0.82) at −1.45 eV. Within 1.5 eV of the Fermi level it is lowest (0.22) at the upper end of that range.", "The remaining notes are on the crystal's structure and ground state.", "The magnetic order is undecided, since the lowest states are too close to rank with confidence. DFT often gives a metal weak moments that the real one lacks, so this one's may not be real."]}, "run_times": {"this_property": ["Our DFT code, r²SCAN+rVV10 single point with density of states, 6 runs (8 atoms, 1,350-point k-mesh for the density of states, spin-polarised): from 46 s (192 k-points) to 2.2 min (720 k-points) on 16 vCPUs (Intel Xeon), summing to 7.8 min.", "Of these, the runs added for the analysis of the shells (methods run: r²SCAN+rVV10) used 63 vCPU-minutes.", "Of these, the runs added for the analysis of the Fermi level (methods run: r²SCAN+rVV10) used 62 vCPU-minutes.", "A calculation may also rest on runs that weren't added for it."]}}